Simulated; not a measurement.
{"formula": "Sc5Se7", "space_group": "C2/m", "property": "surface energy and work function", "of": {"face": "(0 1 0)", "termination": "Sc5Se7, with Sc5Se7 at 1.87 Å beneath it as cut"}, "method": {"name": "r²SCAN on a slab", "program": "dft", "known_error": "In our r²SCAN tests, work functions were 0.2 eV too low on average and up to 0.7 (37 faces of 16 crystals), and five elements' mean surface energies within 21% of measurement; compounds' are untested."}, "notes": ["The surface stress is rough: in our test on one face of a metal, it went from 0.8 to 1.9 N/m with the mesh and the thickness.", "The cut breaks 16.8 Sc–Se (2.64 to 2.95 Å) bonds per nm², for the two new faces together.", "The slab is bare and stoichiometric. A learned potential (PET-OMat) chose its cut and starting positions, from which r²SCAN relaxed it. A reconstruction may have been missed, and no other thickness was tried."], "values": {"surface_energy_J_per_m2": 0.95, "work_function_eV": 4.0, "tensile_surface_stress_averaged_over_directions_N_per_m": 0.7, "outer_atoms_move_out_from_slab_middle_A": {"Sc": {"least": -0.52, "greatest": -0.28}, "Se": {"least": 0.05, "greatest": 0.41}}}, "structure": {"cell": {"a": 12.623, "b": 3.744, "c": 11.638, "beta": 104.1}, "sites": [["Sc", "2a", 0, 0, 0], ["Sc", "4i", 0.1131, 0, 0.4231], ["Sc", "4i", 0.3001, 0, 0.1843], ["Se", "2d", 0, 0.5, 0.5], ["Se", "4i", 0.0391, 0, 0.7853], ["Se", "4i", 0.2586, 0, 0.6456], ["Se", "4i", 0.3417, 0, 0.9498]], "relaxed_in": "r²SCAN", "starting_structure": "a calculated one from the Alexandria database", "slab": {"atoms": 72, "thickness_A": 11.2, "surface_cell": {"a": 11.64, "b": 12.62, "gamma": 75.9}}}, "ground_state": {"method": "r²SCAN", "program": "dft", "energy_above_hull_meV_per_atom": 67, "magnetic_order": "none"}, "run_times": {"this_property": ["The learned potential PET-OMat, first guess at the structure, which DFT may not use (12 atoms): 12 s on 4 vCPUs (AMD EPYC).", "The learned potential PET-OMat, screening and relaxations of candidate slabs, 3 runs (at most 112 atoms): from 70 s (1 face) to 7.2 min (15 faces) on 16 vCPUs (AMD EPYC), summing to 10 min.", "r²SCAN relaxation in a fixed cell, 4 runs (cell with vacuum): from 43 s (12 atoms, 60 k-points, 5 steps) to 2.5 min (72 atoms, 12 k-points, 5 steps) on 16 vCPUs (Intel Xeon), summing to 5.3 min.", "r²SCAN single point, 5 runs: from 55 s (12 atoms, 135 k-points, cell with vacuum) to 2.8 min (72 atoms, 25 k-points, cell with vacuum) on 16 vCPUs (Intel Xeon), summing to 7.8 min.", "r²SCAN single point (12 atoms, 810 k-points): 32 s on 16 vCPUs (AMD EPYC).", "r²SCAN single point (12 atoms, 810 k-points): 2.3 min on 4 vCPUs (Intel Xeon 6975P-C).", "Together these used 6.6 vCPU-hours.", "These runs were for 4 cuts of its faces together."]}}